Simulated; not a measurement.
{"formula": "Zn2Ti3O8", "space_group": "P4_332", "property": "barrier to an ion's migration", "of": {"ion": "Zn", "charge": 2, "mechanism": "vacancy", "path": "the easiest"}, "method": {"name": "r²SCAN in a supercell, on paths from nudged elastic bands in the learned potential PET-MAD", "program": "The DFT code, with UPET 0.3.1 and ASE 3.30 for the paths", "known_error": "For doubly charged ions in crystals without moments we have compared only four barriers with measurements, which plain r²SCAN missed by 0.1 to 0.3 eV, three of them too low."}, "notes": ["The barrier is the least energy, above the lowest form of one isolated vacancy, at which the hops that were found join into an endless path. The energy to make the vacancy, its binding to other defects, and zero-point motion are left out.", "The supercell has 52 atoms and repeats every 8.4 Å, with the crystal's lattice held. The vacancy is made by removing Zn²⁺, against a uniform background charge, so no polaron goes with it.", "The potential's own figures and the size corrections come from structures that the learned potential PET-MAD relaxed and DFT didn't. The potential was trained on r²SCAN, and has no notion of charge.", "Each energy has its own size correction, for the strain between the defect and its periodic copies, which the potential finds in a cell of 208 atoms. By a sum over point charges, the charge's interaction with its copies makes the barrier too high by about 0.8 eV divided by the static permittivity, which wasn't calculated.", "The search follows a limited number of forms and hops, and can miss a lower path.", "Fixed settings of the search for hops, unless a run says otherwise: BFGS relaxes the defect's forms to 0.015 eV/Å or for 150 steps, whichever comes first. Each hop is first relaxed halfway along, in up to 5 of the roomiest ways past the atoms in between. Only hops that may bear on a barrier, and a few more, get a band, by one of those ways. Another way gets one only if its middle lies below that band's top, so a lower way can be missed. A band starts with 5 to 9 images between its ends, and has springs of 1 eV/Å² and the improved tangent. FIRE moves it to 0.3 eV/Å or for 25 steps, and then, with its top image climbing and looser limits for the others, to 0.04 eV/Å or for 80 steps. A band that passes a resting place is split there. A top image that hasn't settled is then moved on its own, by BFGS. A hop is given up if its ends relax to other places, if over 0.12 eV/Å is left on its top image, or if an atom jumps over 2.2 Å between images. In a larger cell BFGS relaxes each form and saddle to 0.01 eV/Å or for 110 steps, with a saddle kept from moving along its band. Any band still running 120 minutes into the search is stopped, and so is any relaxation at 180 minutes.", "Fixed settings of DFT's correction of a hop: it takes up to 10 quasi-Newton steps, which start from the potential's force constants and move no atom over 0.2 Å. They end once the next is predicted to change the energy by under 0.02 eV, or 0.06 after the last that is allowed, and that change is added. A saddle whose first forces reach 0.15 eV/Å (rms) is also tested by a step off it, if any step is left.", "The remaining notes are on the crystal's structure and ground state.", "In a wide-gap oxide of Ti, V, Nb, Ta, Mo or W, the gap in r²SCAN is typically 0 to 15% below the measured edge of absorption, by our tests."], "caution": "The crystal's structure or ground state is in some doubt; see the notes after the results.", "structure": {"cell": {"a": 8.375}, "sites": [["Zn", "8c", 0.2565, 0.2565, 0.2565], ["Ti", "12d", 0.125, 0.3628, 0.8872], ["O", "8c", 0.3916, 0.3916, 0.3916], ["O", "24e", 0.1071, 0.1397, 0.3911]], "relaxed_in": "r²SCAN", "starting_structure": "a calculated one from the Open Quantum Materials Database"}, "values": {"barrier_eV": 0.54, "path_crosses_the_crystal": "in all three directions", "hops_calculated_in_DFT": [{"between": "two Zn sites", "length_Å": 3.56, "direction": "along ⟨111⟩", "saddle_above_the_lowest_form_eV": 0.54}], "neighbours_of_the_moving_ion": {"at_the_limiting_saddle": "4 O at 1.91 to 2.12 Å", "nearest_other_atom_there": "O at 2.72 Å", "nearest_O_there_had_they_not_moved": "1.86 to 2.28 Å", "nearest_O_when_it_is_on_its_lattice_site": "4 at 1.95 Å"}, "size_correction_in_the_barrier_eV": -0.01, "by_the_learned_potential_alone": {"barrier_eV": 0.49, "energies_along_the_limiting_hop_without_size_correction_eV": [0.0, 0.27, 0.49, 0.47, 0.47, 0.48, 0.5, 0.3, 0.01], "limiting_hop_bows_by_Å": 0.2}}, "ground_state": {"method": "r²SCAN", "program": "dft", "energy_above_hull_meV_per_atom": 0, "magnetic_order": "none"}, "notes_on_the_results": {"notes": ["On the potential's vacancy and saddle, r²SCAN found forces of 0.11 eV/Å (rms). Relaxing them in r²SCAN moved atoms by up to 0.10 Å. That took 1 step for the vacancy and 1 step for the saddle.", "Of 2 candidate hops, the potential has a finished band for each. With no correction for the cell's size, it has the limiting hop's top at 0.50 eV. The lowest hop that this calculation left to the potential is one of 3.82 Å along ⟨111⟩, with its top at 0.91 eV.", "In the supercell the potential has 0.50 eV for the saddle that limits its own easiest path, and on the same structures, with no atom moved, a second potential, PET-OMat, has 0.55 eV.", "The remaining notes are on the crystal's structure and ground state.", "Learned potentials relaxed some other structures of this formula and put them higher, and DFT didn't calculate them, so one may still be lower."]}, "run_times": {"this_property": ["The learned potential PET-MAD, relaxations and nudged elastic bands for a vacancy's hops, then single points of the smaller cell in PET-OMat (51 atoms, at least 2 paths, minima and saddles relaxed again with 207 atoms): 3.1 min on 16 vCPUs (AMD EPYC).", "The learned potential PET-MAD, finite-difference Hessian to precondition DFT's steps, 2 runs (51 atoms): 62 to 64 s each on 4 vCPUs (AMD EPYC).", "r²SCAN single point, 4 runs (51 atoms, 1 k-point, charged cell): 10 to 15 s each on 4 vCPUs (AMD EPYC), summing to 51 s.", "Together these used 62 vCPU-minutes."]}}